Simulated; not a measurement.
{"material": "ZnTe/InAs₀.₆₂₅P₀.₂₅Sb₀.₁₂₅ on GaSb(110)", "family": "junctions between semiconductors of different families", "design": {"substrate": "GaSb", "face": "110", "first": "ZnTe", "second": "InAs0.625P0.25Sb0.125"}, "junction": "ZnTe/InAs₀.₆₂₅P₀.₂₅Sb₀.₁₂₅ on GaSb(110)", "substrate": "GaSb", "face": "110", "method": "VASP. Each layer is strained to the substrate's lattice and relaxed in r²SCAN+rVV10. Its band edges are HSE06's, plus the shift that spin–orbit coupling gives the valence edge in r²SCAN. A superlattice of the two, relaxed in r²SCAN, lines them up. An alloy's conduction edge is the centre of its lowest unfolded valley. Its valence edge comes from the centre of its cell's three top levels, split again by the standard three-band formula, with its parents' calculated splitting under this strain and the cell's own strength of spin–orbit coupling.", "check_against_measurements": {"summary": "Against 14 measured junctions between families, the barrier for holes missed by 0.38 eV on average and by up to 0.75. Ten have germanium or its tin alloy as one side, six of them from one laboratory, and all ten steps came out too large in size. Only two join a III–V to a II–VI, and both came out about 0.2 eV too small. The other two, with silicon and copper chloride, came out 0.6 eV too small, and silicon-rich layers were left out of these rules after that was seen. Ten were measured on (001), where the offset depends on the interface's make-up, and all were calculated on (110). Barriers for electrons missed by 0.34 on average, their changes were no better than predicting none, and the gaps weren't scored.", "properties": {"barrier for holes": {"bar": "missed, with values 0.38 eV off on average against a bar of 0.34, though its error in a change is 0.17 where predicting no change has 0.49", "least_change_taken_as_resolved": "0.65 eV"}}, "failed": {"barrier for electrons": "an error in a change of 0.34 eV, against a bar of 0.17 and 0.33 for predicting no change"}}, "limits": "The atoms are at rest and the interfaces abrupt. Each layer is taken as coherent and uniform, whether or not it could be grown so. This method's gaps are mostly too small, by up to about 0.3 eV in cubic III–V compounds, 0.5 in cubic II–VI ones and 0.9 in ZnO, so it can close a narrow gap that is really open. Real interfaces between families mix and dope each other, which is left out. Against the centre of the top levels in cells of 256 atoms, in r²SCAN without spin–orbit coupling, an alloy's valence edge was mostly within 0.04 eV, but up to 0.12 too low in alloys of very unlike anions, whose highest, partly localised level lay up to 0.18 above it. The small cell also mixes the valleys, so the conduction edge can lie 0.3 eV above the cell's lowest level, and is then uncertain by about 0.1.", "definition": "A barrier is the step in energy that a carrier meets in passing from the first layer into the second, as the mean of the superlattice's two interfaces. For electrons it is the second layer's conduction edge less the first's, and for holes the first layer's valence edge less the second's.", "barriers_eV": {"HSE06": {"electrons": -1.471, "holes": -0.331}, "HSE06 with spin–orbit coupling": {"electrons": -1.471, "holes": -0.173}}, "alignment_as_calculated": "of type I, with both carriers in the second layer, though its smaller barrier is near enough to zero for the method's error to change the type", "first_layer": {"material": "ZnTe", "cell": "four atoms", "unstrained_a_by_Vegards_law_A": 6.087, "mean_strain_in_plane_percent": 0.36, "strain_along_growth_axis_percent": -0.27, "mean_tensile_stress_in_plane_GPa": 0.4, "mean_bond_lengths_A": {"Zn–Te": 2.64}, "band_gap_eV": {"HSE06": 2.219, "HSE06 with spin–orbit coupling": 1.953}, "HSE06_valleys_above_conduction_edge_eV": {"Γ": [0.0], "L": [0.4, 0.4, 0.45, 0.45], "Δ": [0.72, 0.72, 0.74], "X": [0.8, 0.8, 0.8]}, "r2SCAN_splitting_of_top_two_valence_bands_eV": 0.023, "structure_before_relaxing": {"cell_A": [[4.32, 0.0, 0.0], [0.0, 6.109, 0.0], [0.0, 0.0, 4.295]], "symbols": ["Zn", "Te", "Zn", "Te"], "positions_A": [[0.0, 0.0, 1.074], [0.0, 1.527, 3.221], [2.16, 3.054, 3.221], [2.16, 4.582, 1.074]]}, "structure_after_relaxing": {"cell_A": [[4.32, 0.0, 0.0], [0.0, 6.109, 0.0], [0.0, 0.0, 4.293]], "symbols": ["Zn", "Te", "Zn", "Te"], "positions_A": [[0.0, -0.002, 1.073], [-0.0, 1.529, 3.219], [2.16, 3.053, 3.219], [2.16, 4.583, 1.073]]}}, "second_layer": {"material": "InAs0.625P0.25Sb0.125", "cell": "one special quasirandom structure of 32 atoms", "unstrained_a_by_Vegards_law_A": 6.091, "mean_strain_in_plane_percent": 0.3, "strain_along_growth_axis_percent": -0.21, "mean_tensile_stress_in_plane_GPa": 0.4, "mean_bond_lengths_A": {"In–As": 2.642, "In–P": 2.58, "In–Sb": 2.767}, "band_gap_eV": {"HSE06": 0.417, "HSE06 with spin–orbit coupling": 0.309}, "HSE06_valleys_above_conduction_edge_eV": {"Γ": [0.0], "L": [1.08, 1.08, 1.12, 1.12], "X": [1.62, 1.62, 1.61], "Δ": [1.67, 1.67, 1.67]}, "splitting_of_top_two_valence_bands_from_its_parents_under_this_strain_eV": 0.022, "small_cells_own_highest_level_above_the_valence_edge_eV": 0.023, "structure_before_relaxing": {"cell_A": [[8.639, 0.0, 0.0], [0.0, 12.218, 0.0], [0.0, 0.0, 8.599]], "symbols": ["In", "As", "In", "As", "In", "As", "In", "As", "In", "As", "In", "As", "In", "As", "In", "Sb", "In", "As", "In", "As", "In", "As", "In", "P", "In", "Sb", "In", "P", "In", "P", "In", "P"], "positions_A": [[0.0, 0.0, 1.075], [0.0, 1.527, 3.225], [2.16, 3.054, 3.225], [2.16, 4.582, 1.075], [0.0, 0.0, 5.374], [0.0, 1.527, 7.524], [2.16, 3.054, 7.524], [2.16, 4.582, 5.374], [0.0, 6.109, 1.075], [0.0, 7.636, 3.225], [2.16, 9.164, 3.225], [2.16, 10.691, 1.075], [0.0, 6.109, 5.374], [0.0, 7.636, 7.524], [2.16, 9.164, 7.524], [2.16, 10.691, 5.374], [4.32, 0.0, 1.075], [4.32, 1.527, 3.225], [6.48, 3.054, 3.225], [6.48, 4.582, 1.075], [4.32, 0.0, 5.374], [4.32, 1.527, 7.524], [6.48, 3.054, 7.524], [6.48, 4.582, 5.374], [4.32, 6.109, 1.075], [4.32, 7.636, 3.225], [6.48, 9.164, 3.225], [6.48, 10.691, 1.075], [4.32, 6.109, 5.374], [4.32, 7.636, 7.524], [6.48, 9.164, 7.524], [6.48, 10.691, 5.374]]}, "structure_after_relaxing": {"cell_A": [[8.639, 0.0, 0.0], [0.0, 12.218, 0.0], [0.0, 0.0, 8.595]], "symbols": ["In", "As", "In", "As", "In", "As", "In", "As", "In", "As", "In", "As", "In", "As", "In", "Sb", "In", "As", "In", "As", "In", "As", "In", "P", "In", "Sb", "In", "P", "In", "P", "In", "P"], "positions_A": [[-0.054, -0.016, 1.053], [-0.035, 1.545, 3.211], [2.168, 3.041, 3.228], [2.15, 4.568, 1.055], [-0.131, 0.053, 5.391], [-0.035, 1.546, 7.534], [2.15, 3.01, 7.519], [2.153, 4.575, 5.394], [-0.024, 6.096, 1.068], [-0.063, 7.621, 3.219], [2.054, 9.149, 3.129], [2.153, 10.713, 1.033], [-0.049, 6.08, 5.382], [-0.034, 7.63, 7.527], [2.212, 9.026, 7.594], [2.154, 10.71, 5.395], [4.377, -0.027, 1.074], [4.358, 1.544, 3.211], [6.474, 3.118, 3.26], [6.489, 4.563, 1.058], [4.454, 0.039, 5.371], [4.357, 1.542, 7.532], [6.493, 3.088, 7.492], [6.488, 4.574, 5.396], [4.341, 6.053, 0.949], [4.352, 7.626, 3.22], [6.552, 9.318, 3.224], [6.489, 10.705, 1.05], [4.37, 6.041, 5.5], [4.371, 7.622, 7.529], [6.449, 9.196, 7.528], [6.49, 10.704, 5.401]]}}, "superlattice_before_relaxing": {"cell_A": [[8.639, 0.0, 0.0], [0.0, 12.218, 0.0], [0.0, 0.0, 34.361]], "symbols": ["Zn", "Te", "Zn", "Te", "Zn", "Te", "Zn", "Te", "Zn", "Te", "Zn", "Te", "Zn", "Te", "Zn", "Te", "Zn", "Te", "Zn", "Te", "Zn", "Te", "Zn", "Te", "Zn", "Te", "Zn", "Te", "Zn", "Te", "Zn", "Te", "Zn", "Te", "Zn", "Te", "Zn", "Te", "Zn", "Te", "Zn", "Te", "Zn", "Te", "Zn", "Te", "Zn", "Te", "Zn", "Te", "Zn", "Te", "Zn", "Te", "Zn", "Te", "Zn", "Te", "Zn", "Te", "Zn", "Te", "Zn", "Te", "In", "As", "In", "As", "In", "As", "In", "As", "In", "As", "In", "As", "In", "As", "In", "Sb", "In", "As", "In", "As", "In", "As", "In", "P", "In", "Sb", "In", "P", "In", "P", "In", "P", "In", "As", "In", "As", "In", "As", "In", "As", "In", "As", "In", "As", "In", "As", "In", "Sb", "In", "As", "In", "As", "In", "As", "In", "P", "In", "Sb", "In", "P", "In", "P", "In", "P"], "positions_A": [[0.0, 12.216, 1.073], [0.0, 1.529, 3.219], [2.16, 3.053, 3.219], [2.16, 4.583, 1.073], [0.0, 12.216, 5.366], [0.0, 1.529, 7.512], [2.16, 3.053, 7.512], [2.16, 4.583, 5.366], [0.0, 12.216, 9.658], [0.0, 1.529, 11.804], [2.16, 3.053, 11.804], [2.16, 4.583, 9.658], [0.0, 12.216, 13.951], [0.0, 1.529, 16.097], [2.16, 3.053, 16.097], [2.16, 4.583, 13.951], [0.0, 6.107, 1.073], [0.0, 7.638, 3.219], [2.16, 9.162, 3.219], [2.16, 10.692, 1.073], [0.0, 6.107, 5.366], [0.0, 7.638, 7.512], [2.16, 9.162, 7.512], [2.16, 10.692, 5.366], [0.0, 6.107, 9.658], [0.0, 7.638, 11.804], [2.16, 9.162, 11.804], [2.16, 10.692, 9.658], [0.0, 6.107, 13.951], [0.0, 7.638, 16.097], [2.16, 9.162, 16.097], [2.16, 10.692, 13.951], [4.32, 12.216, 1.073], [4.32, 1.529, 3.219], [6.48, 3.053, 3.219], [6.48, 4.583, 1.073], [4.32, 12.216, 5.366], [4.32, 1.529, 7.512], [6.48, 3.053, 7.512], [6.48, 4.583, 5.366], [4.32, 12.216, 9.658], [4.32, 1.529, 11.804], [6.48, 3.053, 11.804], [6.48, 4.583, 9.658], [4.32, 12.216, 13.951], [4.32, 1.529, 16.097], [6.48, 3.053, 16.097], [6.48, 4.583, 13.951], [4.32, 6.107, 1.073], [4.32, 7.638, 3.219], [6.48, 9.162, 3.219], [6.48, 10.692, 1.073], [4.32, 6.107, 5.366], [4.32, 7.638, 7.512], [6.48, 9.162, 7.512], [6.48, 10.692, 5.366], [4.32, 6.107, 9.658], [4.32, 7.638, 11.804], [6.48, 9.162, 11.804], [6.48, 10.692, 9.658], [4.32, 6.107, 13.951], [4.32, 7.638, 16.097], [6.48, 9.162, 16.097], [6.48, 10.692, 13.951], [8.585, 12.202, 18.223], [8.605, 1.545, 20.381], [2.168, 3.041, 20.399], [2.15, 4.568, 18.225], [8.509, 0.053, 22.561], [8.604, 1.546, 24.704], [2.15, 3.01, 24.689], [2.153, 4.575, 22.565], [8.616, 6.096, 18.238], [8.577, 7.621, 20.389], [2.054, 9.149, 20.299], [2.153, 10.713, 18.203], [8.591, 6.08, 22.553], [8.606, 7.63, 24.698], [2.212, 9.026, 24.765], [2.154, 10.71, 22.565], [4.377, 12.191, 18.244], [4.358, 1.544, 20.381], [6.474, 3.118, 20.43], [6.489, 4.563, 18.228], [4.454, 0.039, 22.541], [4.357, 1.542, 24.702], [6.493, 3.088, 24.662], [6.488, 4.574, 22.567], [4.341, 6.053, 18.119], [4.352, 7.626, 20.39], [6.552, 9.318, 20.394], [6.489, 10.705, 18.221], [4.37, 6.041, 22.67], [4.371, 7.622, 24.699], [6.449, 9.196, 24.698], [6.49, 10.704, 22.572], [8.585, 12.202, 26.818], [8.605, 1.545, 28.977], [2.168, 3.041, 28.994], [2.15, 4.568, 26.821], [8.509, 0.053, 31.156], [8.604, 1.546, 33.299], [2.15, 3.01, 33.284], [2.153, 4.575, 31.16], [8.616, 6.096, 26.834], [8.577, 7.621, 28.985], [2.054, 9.149, 28.894], [2.153, 10.713, 26.798], [8.591, 6.08, 31.148], [8.606, 7.63, 33.293], [2.212, 9.026, 33.36], [2.154, 10.71, 31.161], [4.377, 12.191, 26.839], [4.358, 1.544, 28.977], [6.474, 3.118, 29.025], [6.489, 4.563, 26.823], [4.454, 0.039, 31.136], [4.357, 1.542, 33.298], [6.493, 3.088, 33.257], [6.488, 4.574, 31.162], [4.341, 6.053, 26.714], [4.352, 7.626, 28.985], [6.552, 9.318, 28.99], [6.489, 10.705, 26.816], [4.37, 6.041, 31.266], [4.371, 7.622, 33.294], [6.449, 9.196, 33.293], [6.49, 10.704, 31.167]]}, "superlattice_after_relaxing": {"cell_A": [[8.639, 0.0, 0.0], [0.0, 12.218, 0.0], [0.0, 0.0, 34.361]], "symbols": ["Zn", "Te", "Zn", "Te", "Zn", "Te", "Zn", "Te", "Zn", "Te", "Zn", "Te", "Zn", "Te", "Zn", "Te", "Zn", "Te", "Zn", "Te", "Zn", "Te", "Zn", "Te", "Zn", "Te", "Zn", "Te", "Zn", "Te", "Zn", "Te", "Zn", "Te", "Zn", "Te", "Zn", "Te", "Zn", "Te", "Zn", "Te", "Zn", "Te", "Zn", "Te", "Zn", "Te", "Zn", "Te", "Zn", "Te", "Zn", "Te", "Zn", "Te", "Zn", "Te", "Zn", "Te", "Zn", "Te", "Zn", "Te", "In", "As", "In", "As", "In", "As", "In", "As", "In", "As", "In", "As", "In", "As", "In", "Sb", "In", "As", "In", "As", "In", "As", "In", "P", "In", "Sb", "In", "P", "In", "P", "In", "P", "In", "As", "In", "As", "In", "As", "In", "As", "In", "As", "In", "As", "In", "As", "In", "Sb", "In", "As", "In", "As", "In", "As", "In", "P", "In", "Sb", "In", "P", "In", "P", "In", "P"], "positions_A": [[-0.008, 12.279, 0.99], [0.01, 1.56, 3.191], [2.164, 3.101, 3.225], [2.178, 4.677, 1.091], [0.008, 12.267, 5.353], [0.001, 1.58, 7.502], [2.161, 3.1, 7.524], [2.163, 4.631, 5.371], [0.0, 12.267, 9.647], [-0.0, 1.584, 11.792], [2.16, 3.111, 11.829], [2.161, 4.634, 9.668], [-0.007, 12.219, 13.894], [-0.0, 1.573, 16.012], [2.15, 3.122, 16.178], [2.16, 4.638, 13.987], [-0.02, 6.188, 1.002], [0.006, 7.681, 3.202], [2.163, 9.206, 3.252], [2.172, 10.741, 1.112], [0.002, 6.155, 5.353], [-0.001, 7.687, 7.505], [2.162, 9.203, 7.523], [2.163, 10.743, 5.384], [-0.002, 6.152, 9.649], [-0.003, 7.684, 11.796], [2.16, 9.196, 11.787], [2.161, 10.747, 9.656], [-0.01, 6.156, 13.943], [-0.014, 7.744, 16.067], [2.158, 9.28, 16.146], [2.163, 10.725, 13.926], [4.329, 12.314, 0.973], [4.313, 1.559, 3.194], [6.479, 3.062, 3.242], [6.463, 4.667, 1.143], [4.322, 12.263, 5.353], [4.322, 1.579, 7.504], [6.481, 3.099, 7.522], [6.485, 4.625, 5.369], [4.323, 12.268, 9.651], [4.32, 1.584, 11.801], [6.479, 3.105, 11.82], [6.481, 4.63, 9.664], [4.323, 12.239, 13.921], [4.317, 1.575, 16.057], [6.487, 3.102, 16.138], [6.474, 4.632, 13.969], [4.344, 6.259, 0.956], [4.317, 7.681, 3.202], [6.479, 9.189, 3.235], [6.469, 10.734, 1.079], [4.328, 6.149, 5.349], [4.324, 7.686, 7.498], [6.481, 9.214, 7.523], [6.485, 10.744, 5.366], [4.325, 6.15, 9.641], [4.322, 7.685, 11.78], [6.479, 9.207, 11.83], [6.481, 10.744, 9.676], [4.323, 6.163, 13.925], [4.333, 7.742, 16.046], [6.481, 9.329, 16.305], [6.474, 10.713, 14.002], [8.596, 12.142, 18.334], [8.599, 1.525, 20.431], [2.164, 3.005, 20.39], [2.128, 4.467, 18.186], [8.514, -0.006, 22.586], [8.606, 1.5, 24.718], [2.149, 2.969, 24.678], [2.157, 4.537, 22.559], [8.62, 5.992, 18.317], [8.574, 7.58, 20.405], [2.055, 9.098, 20.216], [2.139, 10.673, 18.126], [8.595, 6.038, 22.571], [8.607, 7.589, 24.709], [2.211, 8.99, 24.742], [2.158, 10.643, 22.514], [4.362, 12.089, 18.362], [4.362, 1.523, 20.415], [6.477, 3.105, 20.405], [6.507, 4.452, 18.142], [4.451, -0.007, 22.559], [4.354, 1.498, 24.713], [6.491, 3.043, 24.65], [6.486, 4.539, 22.56], [4.332, 5.888, 18.215], [4.356, 7.581, 20.396], [6.552, 9.282, 20.388], [6.5, 10.675, 18.232], [4.369, 6.009, 22.689], [4.368, 7.58, 24.721], [6.447, 9.148, 24.693], [6.487, 10.656, 22.574], [8.587, 12.158, 26.837], [8.605, 1.492, 29.0], [2.167, 2.987, 28.97], [2.151, 4.525, 26.811], [8.508, 0.036, 31.214], [8.601, 1.486, 33.391], [2.151, 2.915, 33.185], [2.15, 4.533, 31.123], [8.618, 6.052, 26.846], [8.578, 7.578, 28.995], [2.054, 9.111, 28.892], [2.153, 10.666, 26.789], [8.593, 6.038, 31.166], [8.598, 7.523, 33.344], [2.205, 8.892, 33.274], [2.148, 10.679, 31.164], [4.374, 12.145, 26.849], [4.356, 1.49, 28.989], [6.474, 3.065, 29.008], [6.488, 4.521, 26.815], [4.453, 0.008, 31.172], [4.356, 1.488, 33.346], [6.488, 3.012, 33.192], [6.491, 4.531, 31.141], [4.339, 6.015, 26.743], [4.349, 7.578, 29.027], [6.549, 9.273, 28.956], [6.488, 10.665, 26.799], [4.367, 5.983, 31.316], [4.371, 7.533, 33.363], [6.446, 9.05, 33.118], [6.494, 10.676, 31.118]]}, "run_times": ["r²SCAN+rVV10 relaxation of a strained layer in VASP, 2 runs (4 to 32 atoms): 107 to 3,549 s each on 16 vCPUs (AMD EPYC, Intel Xeon).", "r²SCAN and HSE06 levels of a strained layer in VASP, 2 runs (4 to 32 atoms): 111 to 3,422 s each on 16 vCPUs (AMD EPYC, Intel Xeon).", "r²SCAN levels of a strained layer, without and with spin–orbit coupling, in VASP, 2 runs (4 to 32 atoms): 85 to 743 s each on 16 vCPUs (AMD EPYC, Intel Xeon).", "r²SCAN relaxation of the superlattice in VASP (128 atoms): 4,477 s on 60 vCPUs (AMD EPYC)."]}